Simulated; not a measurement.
{"formula": "C12H16N2O4", "space_group": "P2_1/c", "property": "spin–orbit splittings at the band edges", "method": {"name": "r²SCAN with spin–orbit coupling", "program": "dft", "known_error": "In our tests on 11 semiconductors with no atom heavier than tellurium, r²SCAN's split-off energies were typically 5% under the measured ones (in Carrier and Wei, arXiv:cond-mat/0403409), while its gaps are usually too narrow, and its spin splittings have had only one test against measurement (Sakano et al., arXiv:1205.3005)."}, "notes": ["The bands, and so the gap, were made self-consistent with spin–orbit coupling, with no atom moved.", "The crystal has an inversion, which with time reversal keeps every level twofold, so no band's spins are split.", "Coordinates of k are in the reciprocal axes of the conventional cell.", "The remaining notes are on the crystal's structure and ground state.", "In a crystal of molecules, the gap in r²SCAN+rVV10 was typically 35 to 45% narrower than by G₀W₀ in our tests."], "structure": {"cell": {"a": 4.933, "b": 13.404, "c": 8.59, "beta": 100.14}, "sites": [["C", "4e", 0.0326, 0.0996, 0.0419], ["C", "4e", 0.1103, 0.537, 0.3729], ["C", "4e", 0.1443, 0.0635, 0.9143], ["C", "4e", 0.2791, 0.6211, 0.9826], ["C", "4e", 0.2907, 0.1365, 0.8275], ["C", "4e", 0.3873, 0.6713, 0.8479], ["H", "4e", 0.0613, 0.1774, 0.0746], ["H", "4e", 0.1303, 0.6712, 0.024], ["H", "4e", 0.1943, 0.5672, 0.2744], ["H", "4e", 0.1728, 0.5517, 0.9428], ["H", "4e", 0.2153, 0.7012, 0.7624], ["H", "4e", 0.4093, 0.1573, 0.355], ["H", "4e", 0.4769, 0.0278, 0.7124], ["H", "4e", 0.4817, 0.2341, 0.6063], ["O", "4e", 0.2574, 0.2275, 0.8474], ["O", "4e", 0.4954, 0.5951, 0.1089], ["N", "4e", 0.4533, 0.1024, 0.7307]], "relaxed_in": "r²SCAN+rVV10", "starting_structure": "a measured one from the Crystallography Open Database"}, "values": {"r²SCAN_gap_without_the_coupling_eV": 3.44, "r²SCAN_gap_with_the_coupling_eV": 3.44, "valence_top_at": "Γ", "conduction_bottom_at": "near k = (0, 0.12, 0.4)", "valence_spin_splitting_meV": 0, "valence_spin_splitting_coefficient_α_eV_Å": 0, "conduction_spin_splitting_meV": 0, "conduction_spin_splitting_coefficient_α_eV_Å": 0}, "ground_state": {"method": "r²SCAN+rVV10", "program": "dft", "energy_above_hull_meV_per_atom": 152, "magnetic_order": "none"}, "notes_on_the_results": {"notes": ["Without the coupling, neither edge is a threefold level that lies clear of the other bands, so no split-off energy is given.", "The remaining notes are on the crystal's structure and ground state.", "Its volume ends 5% smaller than in the measured structure from which it began. The calculation leaves out thermal and zero-point expansion."]}, "run_times": {"this_property": ["r²SCAN single point, 2 runs (68 atoms): 10 s (20 k-points) and 24 s (80 k-points) on 16 vCPUs (Intel Xeon).", "r²SCAN single point with band energies, 2 runs (68 atoms, 20 k-points): 24 s (bands at 29 k-points) and 26 s (bands at 90 k-points) on 16 vCPUs (Intel Xeon).", "r²SCAN+SOC single point with band energies (68 atoms, 20 k-points, with a search for the band edges over many further k-points): 25 s on 16 vCPUs (Intel Xeon).", "Together these used 29 vCPU-minutes."]}}